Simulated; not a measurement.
{"formula": "Sr6Y2Al4O15", "space_group": "C2", "property": "point defect", "of": {"defect": "Al on Y's site"}, "method": {"name": "r²SCAN supercell at one k-point, searched from several starting structures in PBEsol, relaxed in VASP, given its energies by single points in our DFT code, corrected for its size, and set against HSE06's band edges", "program": "VASP 6.6.1 for the supercells' structures, with our DFT code for their energies, our DFT code for the band edges and the permittivity, and pydefect 0.10.1 for the correction", "known_error": "This sort of defect wasn't checked systematically, but donors' levels deeper than 0.1 eV were 0.4 eV from measured ones on average, and anion vacancies' 0.6 eV; formation energies were 0.5 eV off for Schottky and Frenkel pairs, nearly all in halides, and a like calculation of neutral oxygen vacancies was 0.8 eV off. All those tests but the oxygen vacancies' had VASP's energies for the supercells, and not our DFT code's. The cells weren't relaxed again in our DFT code, which would usually change the energies only slightly."}, "notes": ["Charges from +4 to −2 were calculated, in a supercell of 81 atoms whose images lie 9.6 Å apart. There, at one k-point, VASP relaxed 21 defect structures with PBEsol, and then, with r²SCAN, the best at each charge that the defect held. A relaxation stops, often at its first step in the second functional, once it is predicted to gain under 4 meV more in the first or 8 meV in the second, and that gain is counted. One that runs out of steps may have up to 50 meV left. The size correction (after Kumagai and Oba) uses a static permittivity of 12 to 21 by axis.", "O₂ is taken as no richer than at 1000 K and 1 bar, and all else is at 0 K.", "The remaining notes are on the crystal's structure and ground state.", "The gap in r²SCAN is typically 20 to 30% too narrow, by our tests."], "caution": "Some of these results are doubtful; see the notes after them.", "values": {"host_band_gap_eV": 5.72, "stable_charges": [0, -2], "further_charges_may_be_stable": true, "transition_levels": [{"charges": "0/-2", "above_valence_band_eV": 5.38, "below_conduction_band_eV": 0.34}], "formation_energy_with_fermi_level_at_valence_band_top_eV": {"0": 1.22, "-1": 6.78, "-2": 11.97}, "formation_energy_with_fermi_level_in_mid_gap_eV": 1.22, "growth_for_these_energies": {"favours_the_defect": "most", "chemical_potentials_from_elements_at_0_K_eV": {"Al": null, "Y": null}, "in_equilibrium_with": null}, "opposite_growth": {"chemical_potentials_from_elements_at_0_K_eV": {"Al": -0.31, "Y": -1.22}, "in_equilibrium_with": ["solid SrY₂O₄ from the Materials Project", "solid SrO from the Materials Project"], "adds_to_formation_energy_eV": 0.21}}, "structure": {"cell": {"a": 17.58, "b": 5.733, "c": 7.697, "beta": 90.75}, "sites": [["Sr", "2a", 0, 0, 0], ["Sr", "2b", 0, 0.9351, 0.5], ["Sr", "4c", 0.1591, 0.5644, 0.9671], ["Sr", "4c", 0.1733, 0.5451, 0.5042], ["Y", "4c", 0.157, 0.0404, 0.2463], ["Al", "4c", 0.0131, 0.5004, 0.2267], ["Al", "4c", 0.1907, 0.0521, 0.7561], ["O", "2a", 0, 0.5037, 0], ["O", "4c", 0.0432, 0.2159, 0.272], ["O", "4c", 0.0706, 0.6136, 0.6918], ["O", "4c", 0.0883, 0.7039, 0.2589], ["O", "4c", 0.1371, 0.0324, 0.9481], ["O", "4c", 0.1592, 0.0398, 0.5372], ["O", "4c", 0.2399, 0.3199, 0.7667], ["O", "4c", 0.2393, 0.3293, 0.2269]], "relaxed_in": "r²SCAN", "starting_structure": "a calculated one from the Materials Project"}, "ground_state": {"method": "r²SCAN", "program": "our DFT code", "energy_above_hull_meV_per_atom": 0, "magnetic_order": "none"}, "notes_on_the_results": {"notes": ["Aligned by the mean electrostatic potential, HSE06's valence-band top lies 0.77 eV below r²SCAN's, and its conduction-band bottom 0.14 eV above r²SCAN's, whose gap is 4.82 eV with the supercell's settings. Unless it is said below, a deep level stays put while those edges move, so its depth changes by that edge's shift.", "The formation energies and levels are from single points in our DFT code with r²SCAN, at the same k-point, on the structures that VASP relaxed: the perfect cell's and the defect's at charges of +3, +2, +1, 0, −1 and −2, and also as the trapped hole distorts it. The elements' energies are our DFT code's too, as the chemical potentials are. The structures, the spins, the orbitals that decide which states count and the relaxation that follows a capture are VASP's. So are r²SCAN's own gap and band edges above, and the energy by which the perfect crystal traps a carrier, which therefore compares only roughly with the energies here. Any other structure's energy is VASP's, plus the two codes' difference at the nearest of those charges.", "The charges' crossing (+2/0) lies 0.65 eV above the valence-band top. The level (0/−2) takes more than one electron at once (negative U), and there the charge −1 lies 0.19 eV higher.", "At a charge of 0, it has 6 O at 1.91 to 2.21 Å, where Y had 6 O at 2.21 to 2.32 Å. At a charge of +2, it has 5 O at 1.76 to 2.39 Å, where Y had 6 O at 2.21 to 2.32 Å, and lies 0.7 Å off the site, and one O atom has moved 1.5 Å towards the defect's site. At a charge of −2, it has 5 O at 1.78 to 2.18 Å, where Y had 6 O at 2.21 to 2.32 Å, and lies 0.4 Å off the site, and 2 O atoms have moved 0.8 to 0.9 Å off their sites. At a charge of +1 the defect has the localised hole. It is shared by two O, which close from 3.40 to 2.50 Å and hold 48% and 42% of its orbital.", "The following capture's numbers are only for information, and aren't settled, since the energy of one of its two charges isn't. At a charge of +1 the defect can capture an electron from the conduction-band bottom, which frees 4.58 eV. The atoms then move, by 7.5 amu^½ Å in mass-weighted distance, and give 1.67 eV to phonons, so the emission peaks at 2.91 eV. Of that relaxation, 0.41 eV is the correction for the cell's size, mostly for the ions' polarisation beyond it. The motion and its forces are only those within the cell. By the forces that set off that motion, the phonons' mean energy is 47 meV, and so the Huang–Rhys factor is 36. That makes the band 0.66 eV wide at half its height in the cold, and 0.77 eV at 300 K. The two states' parabolas cross 1.3 eV up, which is the classical barrier to capture without light. Any error in HSE06's gap passes into these energies.", "A hole traps itself beside it by 1.13 eV, and in the perfect crystal by 1.05 eV, both by VASP, so the defect hardly binds it, and the energy and levels at a charge of +1 aren't counted. Whether a charge more positive than 0 is stable isn't known, since that turns on an energy that this method can't give.", "These numbers aren't settled, and are only for information. With the Fermi level at the valence-band top, the formation energy came out at −0.09 eV at a charge of +2 and 0.07 eV at +1. A localised carrier's energy is from an orbital of the distorted cell without it, and moves with its band edge from r²SCAN to HSE06. Counted from the valence-band top, the runs put the level (+2/+1) at 0.16 eV and the level (+1/0) at 1.15 eV.", "An electron that might trap itself beside it wasn't sought. This Al has its usual valence at a charge of 0, so at −2 the last electrons may be trapped on the host's atoms beside it. Places off the site weren't searched at a charge of 0, and so small an ion may lie lower at one. This Al has no valence electron left to give once the defect's charge is 0, so at +2 the further holes are on the host's atoms, some of which may have formed a new bond. Only the nearest neighbours are listed, so longer bonds may be left out. HSE06 often makes so wide a gap too narrow, by a few tenths of an eV or, in the widest, by over 2 eV, so levels may lie further from one edge or both than is given, and one just inside the true gap may be missed. The edges' error also passes into the formation energies of charged states, and of those with a shallow or localised carrier.", "A further or more stable competing phase may rule out the chemical potentials that this study found for its formation energies, so those potentials aren't given. The formation energies themselves would hardly change."]}, "run_times": {"this_property": ["Our DFT code, r²SCAN single point, 9 runs: from 18 s (27 atoms, 24 k-points) to 4.7 min (81 atoms, 1 k-point, spin-polarised, charged cell) on 4 vCPUs (Intel Xeon), summing to 21 min.", "Our DFT code, HSE06 single point with band energies (27 atoms, 15 k-points, bands at 3 k-points): 6.9 min on 16 vCPUs (Intel Xeon).", "Our DFT code, r²SCAN single point with band energies (27 atoms, 50 k-points, bands at 4 k-points): 35 s on 16 vCPUs (Intel Xeon).", "Our DFT code, r²SCAN single point with band energies (27 atoms, 50 k-points, bands at 13 k-points): 1.9 min on 4 vCPUs (Intel Xeon).", "Our DFT code, r²SCAN DFPT Γ-point phonons, permittivity and Born charges with their ground state (27 atoms, 24 k-points, 48-point k-mesh for the field's response in a reduced basis): 33 min on 16 vCPUs (Intel Xeon).", "pydefect, finite-size charge corrections, 33 runs: 2 to 7 s each on 4 vCPUs (AMD EPYC), summing to 98 s.", "Its runs, timed or not, include those on the perfect crystal, and any on an element, but not those behind its hull of competing phases."]}}